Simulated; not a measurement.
{"formula": "Ba2Pd3AuSn4", "space_group": "P-4m2", "property": "electric field gradients and quadrupole couplings", "method": {"name": "r²SCAN", "program": "our DFT code", "known_error": "These runs use's own PAW data, which differ from the ground state's."}, "notes": ["The gradients are for atoms at rest. Vzz is the tensor's principal value of largest size. A coupling is the size of eQVzz/h, for the isotope's tabulated quadrupole moment Q (Stone, IAEA, INDC(NDS)-0833, 2021). A site's number counts its element's sites in the structure's order.", "Spin–orbit coupling is left out, which can move the gradients at and beside Au and Sn. In our tests it moved some heavy elements' by next to nothing, and Bi's in Bi₂Se₃ by over half."], "caution": "Some of these results are doubtful; see the notes after them.", "values": {"sites": {"Ba": {"Vzz_1e21_V_per_m2": 1.82, "asymmetry": 0.05, "isotope": "137Ba", "quadrupole_coupling_size_MHz": 10.4, "highest_NQR_line_MHz": 5.19}, "Pd1": {"Vzz_1e21_V_per_m2": 3.3, "asymmetry": 0.0, "isotope": "105Pd", "quadrupole_coupling_size_MHz": 52.6, "highest_NQR_line_MHz": 15.8}, "Pd2": {"Vzz_1e21_V_per_m2": -0.96, "asymmetry": 0.02, "isotope": "105Pd", "quadrupole_coupling_size_MHz": 15.3, "highest_NQR_line_MHz": 4.59}, "Au": {"Vzz_1e21_V_per_m2": 5.92, "asymmetry": 0.0, "Vzz_axis": "along c", "isotope": "197Au", "quadrupole_coupling_size_MHz": 78.3, "highest_NQR_line_MHz": 39.2}, "Sn1": {"Vzz_1e21_V_per_m2": -13.4, "asymmetry": 0.0}, "Sn2": {"Vzz_1e21_V_per_m2": -14.0, "asymmetry": 0.0}, "Sn3": {"Vzz_1e21_V_per_m2": -0.73, "asymmetry": 0.22}}}, "structure": {"cell": {"a": 4.776, "c": 10.905}, "sites": [["Ba", "2g", 0, 0.5, 0.247], ["Pd", "1a", 0, 0, 0], ["Pd", "2g", 0, 0.5, 0.6236], ["Au", "1b", 0.5, 0.5, 0], ["Sn", "1c", 0.5, 0.5, 0.5], ["Sn", "1d", 0, 0, 0.5], ["Sn", "2g", 0, 0.5, 0.8747]], "relaxed_in": "r²SCAN", "starting_structure": "a calculated one from the Alexandria database"}, "ground_state": {"method": "r²SCAN", "program": "our DFT code", "energy_above_hull_meV_per_atom": 7, "magnetic_order": "none"}, "notes_on_the_results": {"notes": ["By Löwdin's projections in our DFT code, Au's d orbitals hold 9.63 electrons, and dxy + dx²−y² − (dxz + dyz)/2 − dz² is −0.01, with z along the axis of Vzz. These counts move charge from anions to cations, so they compare only between sites with like neighbours, and to about 0.03 electron. A positive imbalance makes Vzz more positive, but uneven p orbitals, which aren't counted, often outweigh it.", "The gradient at Pd1 and Pd2 is what is left of large parts that cancel. In our repeats of gradients over 0.3 × 10²¹ V/m² that passed our other checks, our DFT code's and VASP's sizes differed by over a quarter at 3 of 36 sites of Pd.", "The gradient at Au is less sure than the known error says. Those of linear gold(I) were 11 to 38% too small, and those of square-planar gold(III) up to 1.9 mm/s off, most of all where the measured one is near zero.", "At Ba, Pd1, Pd2, Sn1, Sn2 and Sn3, a coarser mesh of k-points may change the gradient by up to a quarter, or by 0.04 × 10²¹ V/m² where it is small."]}, "run_times": {"this_property": ["Our DFT code, r²SCAN single point with electric field gradients (10 atoms, 1,620 k-points): 85 s on 4 vCPUs (Intel Xeon).", "Our DFT code, r²SCAN single point with electric field gradients on a coarser k-mesh as a check (10 atoms, 768 k-points): 76 s on 4 vCPUs (Intel Xeon).", "Our DFT code, r²SCAN single point (10 atoms, 384 k-points): 50 s on 4 vCPUs (AMD EPYC).", "Together these used 14 vCPU-minutes."]}}